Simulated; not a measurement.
{"guest": "Hf", "face": "C54-TiSi₂(111)", "about": "Hf in place of Ti, from the face inwards. That bears on whether it gathers at the face of a growing film of TiSi2, or is buried in it. The face was cut from the crystal with a = 4.81, b = 8.27, c = 8.54 Å, with Si outermost.", "method": "Plane-wave PAW DFT in VASP 6.6.1, with its usual datasets at 450 eV. rev-vdW-DF2 made the structures, from the proposals of the learned potential PET-MAD. RPBE, BEEF-vdW and r²SCAN+rVV10 are single points on those, with all lengths scaled to each one's own lattice. The face is an ideal one, in a small cell with no other defect, and energies are electronic unless they say otherwise. The slab is Ti18Si36, 10.6 Å thick with its lowest 15 atoms held, in a cell of 0.68 nm² by 24.4 Å. Its k-mesh is 3×2 shifted for structures and 5×4 shifted for energies, which are extrapolated from a Gaussian smearing of 0.2 eV, and have a dipole correction. The slab's runs have no spin, and each state was tested for a magnet from one start in rev-vdW-DF2. As the clean slab relaxed, an atom moved by 1.07 Å from the ideal cut. Against rev-vdW-DF2's, lengths are +0.7% in RPBE, -0.1% in BEEF-vdW, -0.4% in r²SCAN+rVV10. The guest is counted from solid Hf, and the atom that it replaces from solid Ti, which needn't be in equilibrium with this compound.", "search": "One Ti atom was replaced in each of 3 of its planes. At each site, PET-MAD relaxed 32 starts up to 1.5 Å off the site, and DFT the lowest one or two that stayed within 2.4 Å of it and left the other atoms on theirs. Any structure in which whole planes of the film had slid was set aside, even if lower, since these values are for the unfaulted film. The guest may be lower between the atoms, on top of the face, or where a neighbour has filled the site, none of which is sought here, and nor is any barrier.", "known_errors": ["Our check against measurements, mostly quoted ones, had only lone atoms in pure metals, with no halogen and only two on a lattice site. It added the interstitials' zero-point energies. For the deepest H's energy against the enthalpy of solution in the bulk, in 14 cases (H), rev-vdW-DF2 was off by a mean 0.11 eV (24% of their mean size), and by 21% in the changes between them, which met our mark. The first figure is 42% in RPBE, 52% in BEEF-vdW and 23% in r²SCAN+rVV10. For the face's state against the deepest, beside the enthalpy of segregation, in 15 cases (C, S, Si and H), rev-vdW-DF2 was off by a mean 0.29 eV (23% of their mean size), and by 56% in the changes between them, which missed our mark. The first figure is 25% in RPBE, 25% in BEEF-vdW and 30% in r²SCAN+rVV10. Those on a lattice site were off by 0.70 eV (50%) and 0.75 eV (79%), against measurements that we had marked beforehand as weak.", "In random samples, the differences between a case's states and tops moved by a mean 0.01 eV (1% of their mean size) and at most 0.10 eV, in 174 cases, with two more k-points each way in rev-vdW-DF2. Lone atoms' formation energies then moved by a mean 0.01 eV (1% of their mean size) and at most 0.14 eV, in 171 cases. The Bader charges' grid wasn't tested.", "Our DFT code, a second code with its own datasets, differed on the energies between states and tops by a mean 0.02 eV (1% of their mean size) and at most 0.14 eV, in 122 cases, and in r²SCAN+rVV10 by a mean 0.02 eV (1% of their mean size) and at most 0.15 eV, in 122 cases. It didn't repeat the formation energies.", "On lattice sites, a larger slab moved those differences in rev-vdW-DF2 by a mean 0.11 eV (13% of their mean size) and at most 0.53 eV, in 18 cases, and the formation energies by a mean 0.09 eV (5% of their mean size) and at most 0.59 eV, in 20 cases.", "Between the atoms, a larger slab moved those differences in rev-vdW-DF2 by a mean 0.08 eV (4% of their mean size) and at most 0.37 eV, in 9 cases, and the formation energies by a mean 0.05 eV (4% of their mean size) and at most 0.20 eV, in 9 cases.", "With three times the starts, on the same potential, 1 of 119 states and 1 of 15 tops were new or over 0.05 eV lower."], "sites": [{"site_under_the_outermost_atoms_Å": 1.0, "the_guest_lies": "in the site", "formation_energy_eV": {"rev-vdW-DF2": 0.25, "RPBE": 0.24, "BEEF-vdW": 0.29, "r²SCAN+rVV10": 0.25, "range": "0.05 eV, 19% of their mean size", "signs": "agree"}, "energy_over_that_at_4.7_Å_eV": {"rev-vdW-DF2": -0.09, "RPBE": -0.11, "BEEF-vdW": -0.1, "r²SCAN+rVV10": -0.11, "range": "0.02 eV, 20% of their mean size", "signs": "agree"}, "in_rev-vdW-DF2": {"move_off_the_site_Å": 0.13, "height_over_the_clean_face's_outermost_atoms_Å": -0.85, "nearest_neighbours_Å": {"Si": [2.57, 2.63, 2.66, 2.66, 2.74, 2.82, 2.88, 2.91], "Ti": [3.14, 3.22, 3.25]}, "bader_charge_e": 1.2, "largest_move_of_a_film_atom_Å": 0.18, "it_and_its_neighbours_Å": "Hf 0.00 0.00 -0.85; Si -1.60 -2.00 -0.63; Si -1.75 1.72 0.09; Si 2.41 1.10 -0.57; Si -0.86 -1.08 -3.12; Si 2.28 -1.26 0.01; Si 0.77 0.87 -3.41; Si -1.54 1.93 -2.31; Si 2.24 -1.09 -2.36; Ti 0.82 2.89 -1.77; Ti -3.09 -0.09 -1.76; Ti 0.67 -3.05 -1.76"}}, {"site_under_the_outermost_atoms_Å": 1.8, "the_guest_lies": "in the site", "formation_energy_eV": {"rev-vdW-DF2": -0.06, "RPBE": -0.06, "BEEF-vdW": -0.03, "r²SCAN+rVV10": -0.07, "range": "0.04 eV, of values near zero", "signs": "too near zero to tell"}, "energy_over_that_at_4.7_Å_eV": {"rev-vdW-DF2": -0.4, "RPBE": -0.4, "BEEF-vdW": -0.42, "r²SCAN+rVV10": -0.43, "range": "0.03 eV, 7% of their mean size", "signs": "agree"}, "in_rev-vdW-DF2": {"move_off_the_site_Å": 0.1, "height_over_the_clean_face's_outermost_atoms_Å": -1.65, "nearest_neighbours_Å": {"Si": [2.67, 2.69, 2.71, 2.71, 2.8, 2.88, 2.9, 2.9, 2.97, 3.1], "Ti": [3.1, 3.17, 3.18]}, "bader_charge_e": 1.25, "largest_move_of_a_film_atom_Å": 0.12, "it_and_its_neighbours_Å": "Hf 0.00 0.00 -1.65; Si 1.59 2.03 -2.37; Si -2.38 -1.01 -2.38; Si 1.59 -1.91 -0.56; Si -0.03 -2.06 -3.42; Si -2.27 1.19 -0.53; Si 2.25 -1.03 -3.12; Si -1.53 1.98 -3.11; Si 1.55 1.80 0.00; Si 0.77 0.87 -4.38; Si -2.36 -1.17 -0.02; Ti -0.77 -2.92 -0.97; Ti -0.63 3.03 -0.96; Ti 3.11 0.04 -0.97"}}, {"site_under_the_outermost_atoms_Å": 4.7, "the_guest_lies": "in the site", "formation_energy_eV": {"rev-vdW-DF2": 0.34, "RPBE": 0.34, "BEEF-vdW": 0.39, "r²SCAN+rVV10": 0.36, "range": "0.05 eV, 14% of their mean size", "signs": "agree"}, "in_rev-vdW-DF2": {"move_off_the_site_Å": 0.02, "height_over_the_clean_face's_outermost_atoms_Å": -4.67, "nearest_neighbours_Å": {"Si": [2.61, 2.63, 2.64, 2.64, 2.69, 2.78, 2.82, 2.83, 2.83, 2.86], "Ti": [3.17, 3.17, 3.23, 3.34]}, "bader_charge_e": 1.14, "largest_move_of_a_film_atom_Å": 0.09, "it_and_its_neighbours_Å": "Hf 0.00 0.00 -4.67; Si 2.42 0.94 -4.35; Si -0.82 -1.04 -6.94; Si 0.06 2.08 -3.05; Si -1.58 -2.09 -4.34; Si -0.77 -0.96 -2.27; Si -2.23 1.02 -3.35; Si -1.52 1.98 -5.98; Si 0.84 0.93 -7.20; Si 2.28 -1.04 -5.97; Si 1.56 -2.00 -3.35; Ti -3.03 -0.05 -5.58; Ti 0.85 2.91 -5.58; Ti 0.70 -3.02 -5.58; Ti 1.58 0.06 -1.73"}}], "run_times": ["rev-vdW-DF2 single points on a crystal at several volumes in VASP, 3 runs (2 to 6 atoms): 280 to 784 s each on 16 vCPUs (AMD EPYC, Intel Xeon).", "RPBE single points on a crystal at several volumes in VASP, 3 runs (2 to 6 atoms): 37 to 281 s each on 16 vCPUs (AMD EPYC).", "BEEF-vdW single points on a crystal at several volumes in VASP, 3 runs (2 to 6 atoms): 448 to 917 s each on 16 vCPUs (AMD EPYC).", "r²SCAN+rVV10 single points on a crystal at several volumes in VASP, 3 runs (2 to 6 atoms): 160 to 1,004 s each on 16 vCPUs (AMD EPYC, Intel Xeon).", "a search with the learned potential PET-MAD, 4 runs (54 atoms): 39 to 59 s each on 16 vCPUs (AMD EPYC).", "rev-vdW-DF2 relaxation of a slab in VASP, with the learned potential PET-MAD choosing the steps, 5 runs (54 atoms): 384 to 732 s each on 16 vCPUs (AMD EPYC, Intel Xeon).", "rev-vdW-DF2 single point on a slab in VASP, with Bader's charges by critic2, 4 runs (54 atoms): 536 to 620 s each on 16 vCPUs (AMD EPYC).", "RPBE, BEEF-vdW and r²SCAN+rVV10 single points on a slab in VASP, 4 runs (54 atoms): 1,650 to 3,634 s each on 16 vCPUs (AMD EPYC, Intel Xeon).", "rev-vdW-DF2 test for spin in VASP, 4 runs (54 atoms): 769 to 1,102 s each on 16 vCPUs (AMD EPYC, Intel Xeon)."]}